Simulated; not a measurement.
{"formula": "DyNiSb", "space_group": "F-43m", "property": "relaxed structure and ground state", "method": {"name": "vdW-DF3-opt2", "program": "VASP 6.6.1", "in_general": "The crystal is relaxed with density functional theory in VASP, a plane-wave PAW code, using vdW-DF3-opt2, a nonlocal van der Waals functional, with spin. DFT starts from a learned potential's guess (PET-MAD or PET-OMat) where that lies near the starting structure, and from the starting structure too where the guess goes far. A few collinear magnetic orders are tried wherever a moment survives, and the relaxation keeps the starting symmetry unless such an order lowers it. All this is at 0 K, for perfectly ordered crystals, without zero-point energy, spin–orbit coupling or a Hubbard U. VASP gives the energies, forces and stresses, and our own optimiser moves the atoms and the cell, with the stress corrected for the finite cutoff.", "caveats": ["Holding 4f in the core can leave false steps in formation energy against La and Lu, which keep it in the valence. We haven't measured them in vdW-DF3-opt2. A frozen 4f shell overstates the lanthanides' contraction. In our r²SCAN tests against measured cells, insulators' volumes were typically 2% too large with Pr or Nd and 1 to 2% too small with Dy to Tm, against 0.5% too large with Y, La or Lu.", "Our PAW files hold the 4f electrons of Dy in the core, as those of a trivalent ion, so its 4f moments and levels are left out unless a method treats that shell by name."]}, "notes": ["Dy is calculated as trivalent, with its 4f electrons held in the core, so their moment and levels are left out.", "Holding 4f in the core can leave false steps in formation energy against La and Lu, which keep it in the valence. We haven't measured them in vdW-DF3-opt2. A frozen 4f shell overstates the lanthanides' contraction. In our r²SCAN tests against measured cells, insulators' volumes were typically 2% too large with Pr or Nd and 1 to 2% too small with Dy to Tm, against 0.5% too large with Y, La or Lu."], "values": {"volume_Å3_per_atom": 20.83, "density_g_per_cm3": 9.11, "formation_energy_eV_per_atom": -0.936, "band_gap_eV": 0.29, "least_direct_gap_eV": 1.2, "magnetic_order_without_4f_moments": "none"}, "structure": {"cell": {"a": 6.299}, "sites": [["Dy", "4a", 0, 0, 0], ["Ni", "4c", 0.25, 0.25, 0.25], ["Sb", "4b", 0.5, 0.5, 0.5]], "relaxed_in": "vdW-DF3-opt2", "starting_structure": "a measured one from the Crystallography Open Database", "before_relaxation": {"space_group": "F-43m", "cell": {"a": 6.308}, "sites": [["Dy", "4a", 0, 0, 0], ["Ni", "4c", 0.25, 0.25, 0.25], ["Sb", "4b", 0.5, 0.5, 0.5]]}}, "measured": ["Measured at an unlisted temperature: a = 6.308 Å (Proc. Rare Earth Res. Conf., 11th 2, 642, 1974; COD 1524279). The relaxed volume is 0.4% smaller."], "notes_on_the_results": {"notes": ["Relaxed DyNiSb: space group F-43m, 3 atoms in the primitive cell, 20.83 Å³ per atom, 9.11 g/cm³", "Neighbours: Dy has 4 Ni at 2.73 Å and 6 Sb at 3.15 Å. Ni has 4 Dy at 2.73 Å and 4 Sb at 2.73 Å. Sb has 4 Ni at 2.73 Å and 6 Dy at 3.15 Å.", "Formation energy: −0.936 eV per atom, from hcp Dy (space group P6_3/mmc), ferromagnetic fcc Ni (space group Fm-3m) and rhombohedral Sb (space group R-3m).", "Magnetism: no moments survive from a start with parallel spins. Dy's 4f moment is left out, since its 4f electrons are held in the core.", "Band gap (vdW-DF3-opt2): 0.29 eV, indirect, from Γ to X. The least direct gap is 1.20 eV, at a point near k = (0.17, 0.06, 0). Here k is in the reciprocal axes of the conventional cell."]}, "run_times": {"this_calculation": ["VASP, vdW-DF3-opt2 single point, 5 runs (3 atoms): from 10 s (5×5×5 k-mesh, light settings) to 23 s (8×8×8 k-mesh) on 16 vCPUs (AMD EPYC), summing to 89 s.", "The learned potential PET-OMat, finite-difference Hessian to precondition DFT's relaxation (3 atoms): 14 s on 4 vCPUs (AMD EPYC).", "VASP, vdW-DF3-opt2 relaxation (3 atoms, 5×5×5 k-mesh, 4 steps): 47 s on 16 vCPUs (AMD EPYC).", "VASP, vdW-DF3-opt2 single point with band energies (3 atoms, 7×7×7 k-mesh, bands at 99 k-points): 35 s on 16 vCPUs (AMD EPYC).", "Together these used 47 vCPU-minutes."]}}